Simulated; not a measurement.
{"formula": "In2Se3", "space_group": "P-3m1", "property": "phonon spectrum", "method": {"name": "harmonic phonons by finite displacements in r²SCAN+rVV10", "program": "Our DFT code for the forces and phonopy 4.13 for the interpolation, with our own scripts for the force constants and sums", "known_error": "In our tests of r²SCAN, 11 of 136 crystals with a measured structure had an imaginary mode, and in 7 crystals whose lowest mode was at 20i to 73i cm⁻¹, VASP's lay within 9 cm⁻¹ of it."}, "notes": ["The force constants are from frozen waves at 4 distinct wavevectors, on a superlattice that is at least 7 Å across.", "The band gap in r²SCAN+rVV10 is too small for Born charges, so the LO–TO splitting is left out near Γ, and the top of each band of modes may be too low. So may the highest frequency, and any gap between the bands may be too wide or not be real.", "The zone's boundary is listed only where a wave doubles the cell.", "Its gap is so narrow that its electrons were smeared as a metal's are.", "The dispersion's lines are in the reciprocal axes of the conventional cell, and run from Γ up to the wave that doubles the primitive cell. A point with * is interpolated, which is least sure for the lowest branches, and can make a real mode imaginary. On a superlattice under 10 Å across, a low mode with * can be off by half or more, as one was in our test of HfVGe. Without the LO–TO splitting, its longitudinal modes may be too low at ζ = 0, and any interpolated point is less sure.", "A negative frequency is an imaginary one.", "The remaining notes are on the crystal's structure and ground state.", "A real form can lie above another if it is made at high pressure or temperature. DFT can also misrank two forms, as r²SCAN puts rutile above anatase, and hcp Co above bcc."], "caution": "Some of these results are doubtful; see the notes after them.", "structure": {"cell": {"a": 3.955, "c": 9.548}, "sites": [["In", "2d", "1/3", "2/3", 0.1947], ["Se", "1a", 0, 0, 0], ["Se", "2d", "1/3", "2/3", 0.6661]], "relaxed_in": "r²SCAN+rVV10", "starting_structure": "a calculated one from the Materials Project"}, "values": {"has_imaginary_modes": true, "most_imaginary_frequency_cm-1": -75, "most_imaginary_at": "A", "highest_frequency_cm-1": 211, "optical_frequencies_at_gamma_cm-1": [-73, -73, 40, 40, 94, 160, 169, 169, 171, 171, 192, 210], "frequencies_at_zone_boundary_cm-1": {"A": [-75, -75, 14, 14, 29, 38, 38, 88, 168, 168, 169, 172, 172, 208, 209], "L": [-61, -4, 44, 62, 62, 66, 115, 120, 139, 177, 180, 191, 197, 197, 205], "M": [-57, 25, 42, 61, 64, 66, 112, 120, 139, 177, 180, 189, 197, 198, 203]}, "dispersion_cm-1": {"(ζ, 0, 0)": {"ζ = 0": [-73, -73, 0, 0, 0, 40, 40, 94, 160, 169, 169, 171, 171, 192, 210], "ζ = 1/8*": [-69, -48, -11, 10, 41, 47, 63, 88, 155, 170, 172, 176, 177, 190, 204], "ζ = 1/4*": [-62, -15, 35, 49, 57, 74, 82, 103, 141, 173, 175, 185, 186, 192, 194], "ζ = 3/8*": [-58, 10, 46, 54, 64, 72, 109, 125, 129, 176, 178, 187, 192, 194, 202], "ζ = 1/2": [-57, 25, 42, 61, 64, 66, 112, 120, 139, 177, 180, 189, 197, 198, 203]}, "(ζ, ζ, 0)": {"ζ = 0": [-73, -73, 0, 0, 0, 40, 40, 94, 160, 169, 169, 171, 171, 192, 210], "ζ = 1/6*": [-43, -17, 20, 59, 61, 85, 87, 102, 136, 177, 180, 186, 187, 188, 194], "ζ = 1/4*": [14, 19, 39, 62, 70, 95, 100, 121, 127, 183, 185, 189, 192, 192, 196], "ζ = 1/3*": [9, 9, 57, 66, 66, 110, 112, 112, 128, 185, 185, 190, 190, 192, 197], "ζ = 1/2": [-57, 25, 42, 61, 64, 66, 112, 120, 139, 177, 180, 189, 197, 198, 203]}, "(0, 0, ζ)": {"ζ = 0": [-73, -73, 0, 0, 0, 40, 40, 94, 160, 169, 169, 171, 171, 192, 210], "ζ = 1/8*": [-74, -74, 5, 5, 11, 40, 40, 93, 161, 169, 169, 171, 171, 194, 210], "ζ = 1/4*": [-74, -74, 9, 9, 20, 39, 39, 91, 165, 169, 169, 172, 172, 198, 211], "ζ = 3/8*": [-75, -75, 13, 13, 27, 39, 39, 89, 167, 168, 168, 172, 172, 204, 211], "ζ = 1/2": [-75, -75, 14, 14, 29, 38, 38, 88, 168, 168, 169, 172, 172, 208, 209]}}, "density_of_states": {"bin_width_cm-1": 20, "percent_of_modes": [3, 5, 8, 12, 5, 6, 8, 2, 10, 28, 3], "percent_imaginary": 10.0}, "mean_frequency_cm-1": null, "zero_point_energy_meV_per_atom": null, "vibrational_entropy_J_per_K_mol_atoms": null, "isochoric_heat_capacity_J_per_K_mol_atoms": null}, "measured": ["Measured on In2Se3 (3-layer polytype, R3m): highest zone-centre phonon 247.5 cm⁻¹ (powder, Raman)."], "ground_state": {"method": "r²SCAN+rVV10", "program": "our DFT code", "energy_above_hull_meV_per_atom": 20, "magnetic_order": "none"}, "notes_on_the_results": {"notes": ["There are imaginary modes at 4 of the 4 wavevectors that were calculated. The lowest calculated mode is 75i cm⁻¹ at A. It has 88% of its kinetic energy on Se and 12% on In, and moves the atoms mostly perpendicular to c. Se moves furthest. So the crystal would distort at 0 K, unless zero-point motion prevents it. Heat can make such a structure stable, which harmonic phonons can't show.", "The sums over the modes don't count as values, since they need every mode to be real. With every imaginary mode, which is 10.0% of all, taken as a real one of the same size, the sums over the zone give a mean frequency of 117 cm⁻¹, a zero-point energy of 21.8 meV per atom, and at 298 K an entropy of 45.7 and a heat capacity of 24.1 J/(K·mol of atoms).", "The remaining notes are on the crystal's structure and ground state.", "The crystal lies 20 meV per atom above another structure of this formula, one built by analogy with a form of In₂S₃, in space group I4_1/amd.", "In r²SCAN+rVV10, a gap as narrow as this crystal's is often half the real one, or less."]}, "run_times": {"this_property": ["Our DFT code, r²SCAN+rVV10 single point (5 atoms, 1,152 k-points): 24 s on 4 vCPUs (AMD EPYC).", "Our DFT code, r²SCAN+rVV10 single point, 21 runs: from 46 s (5 atoms, 1,152 k-points) to 2.3 min (10 atoms, 576 k-points) on 16 vCPUs, summing to 32 min.", "phonopy, phonon spectrum and thermal properties from given force constants (5 atoms): 2 s on 4 vCPUs (Intel Xeon).", "phonopy, phonon density of states from given force constants (5 atoms): 2 s on 4 vCPUs (Intel Xeon).", "phonopy, phonon dispersion from given force constants (5 atoms): 3 s on 4 vCPUs (Intel Xeon).", "Together these used 8.6 vCPU-hours."]}}